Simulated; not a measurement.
{"formula": "Pd9AuGa2", "space_group": "P4/mmm", "property": "relaxed structure and formation energy", "method": {"name": "r²SCAN", "program": "dft", "known_error": "On alloys and other crystals with few anions or none in our tests, it missed measured formation enthalpies by 0.05 eV per atom and volumes by 1.5% on average. Its competing phases and elements may have used any of our builds. Put on one zero, their energies agreed within 0.13 meV per atom in nine of ten, but about one magnetic run in fifty ended in another state."}, "notes": ["A learned potential took the relaxation's first steps, and DFT finished it. No distortion of lower symmetry was looked for, except any that an order of spins or orbitals brings, so the crystal may be unstable against one.", "The values with spin–orbit coupling rest on a further run, with no atom moved. All the others leave it out.", "The hull is built from a list of measured and predicted phases of these elements, in the same method. Most of those were relaxed by a learned potential and then loosely by DFT, which in a few left the potential's cell as it was.", "In our tests the cohesive energies of 22 transition metals missed by 0.4 eV per atom on average, and a compound carries its elements' errors in proportion.", "The states at the Fermi level are averaged over about 0.1 eV.", "A label such as Pd1 counts that element's sites, in the structure's order.", "The formation energy is relative to fcc Pd (ferromagnetic in r²SCAN, unlike the real metal; the moments lower that metal by about 10 meV per Pd atom), fcc Au and α-Ga.", "Our list of phases has no other structure of this formula, so none was compared."], "values": {"formation_energy_eV_per_atom": -0.327, "energy_above_hull_meV_per_atom": 36, "cohesive_energy_eV_per_atom": 4.16, "band_gap_eV": 0.0, "states_at_fermi_level_per_eV_per_atom": 0.73, "unenhanced_sommerfeld_coefficient_mJ_per_K2_per_mol_of_atoms": 1.71, "density_g_per_cm3": 11.99, "volume_Å3_per_atom": 14.94, "magnetic_order": "none", "formation_energy_with_spin_orbit_eV_per_atom": -0.328, "band_gap_with_spin_orbit_eV": 0.0, "states_at_fermi_level_with_spin_orbit_per_eV_per_atom": 0.7, "dimensions_of_bonding": 3, "is_polar": false, "nearest_neighbours_Å": {"Pd–Ga": 2.69, "Pd–Pd": 2.71, "Pd–Au": 2.81}, "neighbours": {"Pd1": "4 Au at 2.81 Å and 8 Pd at 2.81 Å [cuboctahedron]", "Pd2": "8 Pd (4 at 2.71 and 4 at 2.81 Å) and 4 Ga at 2.73 Å [cuboctahedron]", "Pd3": "8 Pd at 2.71 Å and 4 Ga at 2.81 Å [cuboctahedron]", "Pd4": "2 Ga at 2.69 Å, 8 Pd (2 at 2.71 and 6 at 2.81 Å) and 2 Au at 2.81 Å [cuboctahedron]", "Au": "12 Pd at 2.81 Å [cuboctahedron]", "Ga": "12 Pd (4 at 2.69, 4 at 2.73 and 4 at 2.81 Å) [cuboctahedron]"}, "shortest_distances_of_other_pairs_Å": {"Ga–Ga": 3.74, "Au–Ga": 3.81, "Au–Au": 3.97}, "lowest_mixture_of_other_formulas": [{"formula": "Pd5Ga", "space_group": "Pnma", "share_of_atoms": 0.583, "formation_energy_eV_per_atom": -0.351, "structure_is_by_analogy": true}, {"formula": "Pd13Ga5", "space_group": "C2/m", "share_of_atoms": 0.25, "formation_energy_eV_per_atom": -0.558, "structure_is_from": "the Materials Project"}, {"formula": "PdAu", "space_group": "I4_1/amd", "share_of_atoms": 0.167, "formation_energy_eV_per_atom": -0.111, "structure_is_from": "our own calculations"}], "energy_above_that_mixture_meV_per_atom": 36}, "structure": {"cell": {"a": 3.974, "c": 11.348}, "sites": [["Pd", "1a", 0, 0, 0], ["Pd", "2e", 0, 0.5, 0.5], ["Pd", "2g", 0, 0, 0.3371], ["Pd", "4i", 0, 0.5, 0.1752], ["Au", "1c", 0.5, 0.5, 0], ["Ga", "2h", 0.5, 0.5, 0.3354]], "relaxed_in": "r²SCAN", "before_relaxation": {"source": "a calculated one from the Alexandria database", "space_group": "P4/mmm", "cell": {"a": 3.974, "c": 11.691}, "sites": [["Pd", "1a", 0, 0, 0], ["Pd", "2e", 0, 0.5, 0.5], ["Pd", "2g", 0, 0, 0.3372], ["Pd", "4i", 0, 0.5, 0.1743], ["Au", "1c", 0.5, 0.5, 0], ["Ga", "2h", 0.5, 0.5, 0.3349]]}}, "notes_on_the_results": {"notes": ["No lower state came from starting with parallel spins."]}, "run_times": {"relaxation_and_ground_state": ["The learned potential PET-MAD, first guess at the structure, which DFT may not use (12 atoms): 13 s on 4 vCPUs (Intel Xeon).", "r²SCAN single point, 5 runs (12 atoms): from 9 s (196 k-points, light settings) to 31 s (196 k-points, spin-polarised, light settings) on 4 vCPUs (Intel Xeon), summing to 87 s.", "r²SCAN relaxation, 2 runs (12 atoms): 10 s (200 k-points, 5 steps) and 11 s (486 k-points, 4 steps) on 16 vCPUs (AMD EPYC).", "r²SCAN single point with band energies (12 atoms, 256 k-points, bands at 126 k-points): 31 s on 16 vCPUs (Intel Xeon).", "r²SCAN single point with density of states (12 atoms, 150 k-points, 1,200-point k-mesh for the density of states): 15 s on 16 vCPUs (Intel Xeon).", "r²SCAN+SOC single point with density of states (12 atoms, 150 k-points, 1,200-point k-mesh for the density of states): 48 s on 16 vCPUs (Intel Xeon).", "Together these used 37 vCPU-minutes."]}}